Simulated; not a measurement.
{"formula": "Ba2HfTiO6", "space_group": "P4mm", "property": "point defect", "of": {"defect": "O vacancy", "site": ["O", "1b", 0.5, 0.5, 0.9613]}, "method": {"name": "HSE06 supercell at one k-point, with the atoms held where r²SCAN left them after a search in PBEsol, and corrected for its size", "program": "VASP 6.6.1, with our DFT code for the band gap and the permittivities, and pydefect 0.10.1 for the correction", "known_error": "Seven anion vacancies' levels were 0.5 eV from measured ones on average."}, "notes": ["In such a compound of Ti, HSE06's gap may be too wide as well as too narrow, and the levels' depths err with it.", "The remaining notes are on the crystal's structure and ground state.", "The gap in r²SCAN is typically 20 to 30% too narrow, by our tests."], "caution": "Some of these results are doubtful; see the notes after them.", "structure": {"cell": {"a": 5.75, "c": 4.173}, "sites": [["Ba", "2c", 0.5, 0, 0], ["Hf", "1a", 0, 0, 0.4912], ["Ti", "1b", 0.5, 0.5, 0.529], ["O", "1a", 0, 0, 0.9874], ["O", "1b", 0.5, 0.5, 0.9613], ["O", "4d", 0.257, 0.257, 0.4826]], "relaxed_in": "r²SCAN", "starting_structure": "a calculated one, made by putting other elements into a structure from the Materials Project or the Crystallography Open Database and relaxing it with the learned potential PET-OMat"}, "values": {"host_band_gap_eV": 4.05, "stable_charges": [2, 1, 0], "further_charges_may_be_stable": true, "transition_levels": [{"charges": "+2/+1", "above_valence_band_eV": 3.4, "below_conduction_band_eV": 0.65}, {"charges": "+1/0", "above_valence_band_eV": null, "below_conduction_band_eV": null}]}, "ground_state": {"method": "r²SCAN", "program": "our DFT code", "energy_above_hull_meV_per_atom": 2, "magnetic_order": "none"}, "notes_on_the_results": {"notes": ["Charges from +2 to 0 were calculated, in a supercell of 80 atoms whose images lie 11.5 Å apart. There, at one mean-value k-point, away from Γ, VASP relaxed six defect structures with PBEsol, and then, with r²SCAN, the best at each charge that the defect held. A relaxation stops, often at its first step in the second functional, once it is predicted to gain under 4 meV more in the first or 8 meV in the second, and that gain is counted. One that runs out of steps may have up to 50 meV left. The size correction (after Kumagai and Oba) uses a static permittivity of 24 to 56 by axis. Of three sites it is on the one that is lowest at a charge of +2, by 0.93 and 1.76 eV in PBEsol. Its other charges were started only there, and on another site its levels may differ.", "VASP then ran HSE06 on two of the defect's structures and on the perfect cell, with the atoms held. Those are the states that were stable in r²SCAN or might become so, and the hybrid hasn't tested any other charge. The valence-band top is the perfect cell's highest level, moved by r²SCAN's step from its k-point to the true top, and the gap of 4.1 eV is HSE06's by our DFT code. These values leave out spin–orbit coupling, which hardly changes the ground state's gap.", "As the Fermi level rises through the gap, the defect's charge goes from +2 to +1, then 0. (+2/+1) lies 3.40 eV above the valence-band top and 0.65 eV below the conduction-band bottom. (+1/0) isn't settled: at a charge of 0, a further electron may well be held like the one before it, but this method can't show by how much. It isn't known whether the defect can turn negative.", "Counting from the valence-band top, the study from r²SCAN's energies, in the same gap, has (+2/+1) at 3.37 eV; (+1/0) not settled. That study's energy at a charge of +1 isn't plain r²SCAN's, whose self-interaction tends to spread a carrier. The trapped electron's energy is taken from its orbital, as calculated in the same structure without that carrier.", "At a charge of +2, its nearest Ti (at first 1.80 Å away) moves about 0.45 Å outwards. At a charge of +1, with one unpaired electron and 81% of the atoms' spin on one Ti, its nearest Ti (at first 1.80 Å away) moves about 0.45 Å outwards.", "At a charge of +1, HSE06 leaves a force of 1.1 eV/Å, net of any in the perfect cell, on an atom, so that state might gain up to some tenths of an eV by relaxing. With self-interaction taken out, the study in r²SCAN traps an electron 0.68 eV from the conduction-band bottom, at a charge of +1. Methods can differ by half an eV or more on such a carrier, even on one structure."]}, "run_times": {"this_property": ["Our DFT code, r²SCAN single point (10 atoms, 72 k-points): 6 s on 4 vCPUs (AMD EPYC 9R45).", "Our DFT code, HSE06 single point with band energies (10 atoms, 64 k-points, bands at 1 k-point): 40 s on 16 vCPUs (AMD EPYC).", "Our DFT code, r²SCAN single point with band energies (10 atoms, 175 k-points, bands at 4 k-points): 6 s on 4 vCPUs (AMD EPYC 9R45).", "Our DFT code, r²SCAN DFPT Γ-point phonons, permittivity and Born charges with their ground state (10 atoms, 175 k-points, further k-points of its own for the field's response): 68 s on 4 vCPUs (AMD EPYC 9R45).", "pydefect, finite-size charge corrections, 12 runs: 2 to 3 s each on 4 vCPUs, summing to 29 s.", "Its runs, timed or not, include those on the perfect crystal, and the semilocal search for the defect's structures."]}}